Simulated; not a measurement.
{"material": "amorphous Ga₂O₃ on 4H-SiC", "family": "amorphous insulators on GaN and silicon carbide", "design": {"channel": "4H-SiC", "host": "Ga", "guest": null, "share": 0.1, "nitrogen": 0}, "what": "one periodic stack of amorphous Ga₂O₃ and 4H-SiC(0001), with two interfaces", "formula": "Ga46C120H24O81Si120", "method": "Quenched from the melt with the learned potential PET-MAD, and partly relaxed in r²SCAN with the channel's inner planes held. The barriers use this stack's line-up, HSE06 edges for the channel, and dielectric-dependent PBE0 edges for the vibrating glass. The channel is two mirrored halves, whose backs are capped with hydrogen and face each other across a gap.", "check_against_measurements": {"summary": "Barriers for holes were compared with 18 photoemission values from three groups, mostly of simple oxides on GaN. A change of insulator within one group's values was 0.63 eV off, against 1.03 eV for predicting no change, but among the metal oxides alone it was hardly better than predicting no change. Barriers for electrons failed the same check (1.6 eV off, no better than no change), and oxynitrides, the interface's own dipole and the other properties are unchecked.", "properties": {"barrier for holes": {"bar": "missed, with an error in a change of 0.63 eV, where 0.5 was allowed and predicting no change gives 1.03", "least_change_taken_as_resolved": "0.65 eV"}}, "failed": {"barrier for electrons": "an error in a change of 1.63 eV, against a bar of 0.50 and 1.60 for predicting no change"}}, "known_limit": "Against 12 measured cases on GaN and SiC, ten of this method's conduction edges were within about 0.8 eV, as often high as low. MgO's was about 3 eV too low, and that of an oxide of Al and Ti 1.5 eV too high. So a change in the barrier for electrons between insulators was no better than predicting none.", "caveats": ["By our own rule, a cell is partly crystallised if its cations' strongest Bragg peak is over half a perfect crystal's. Glassy ones have 0.15 to 0.4 of it, and some lie between.", "The hybrid's gaps of these glasses can miss those of real films by about 2 eV either way. Silica's is 9.9 eV against a measured 8.9 (Afanas'ev and Stesmans, 2000), and MgO's barriers on GaN are 2.3 eV for holes and 0.1 for electrons, against a measured 1.2 and 2.8 (Supardan and colleagues, 2019)."], "quench_ps": 14.7, "partly_crystallised": false, "strongest_bragg_peak_of_the_cations": 0.351, "barriers_ev": {"electrons": -1.048, "holes": 2.597}, "r2scan_gap_at_one_k_point_ev": 1.735, "largest_force_left_ev_angstrom": 0.027, "structure_from_learned_potential": {"lattice_angstrom": [[9.228, 5.328, 0.0], [-9.228, 5.328, 0.0], [0.0, 0.0, 45.005]], "sites_fractional": [["Si", 0.9987, 0.4999, 0.6087], ["Si", 0.1647, 0.8318, 0.6077], ["Si", 0.999, 0.9987, 0.6087], ["Si", 0.163, 0.3321, 0.6082], ["Si", 0.3297, 0.6681, 0.609], ["Si", 0.3325, 0.1691, 0.6079], ["Si", 0.4979, 0.5003, 0.6099], ["Si", 0.661, 0.8328, 0.6111], ["Si", 0.4998, 0.0005, 0.6087], ["Si", 0.6641, 0.3293, 0.6105], ["Si", 0.8303, 0.665, 0.6112], ["Si", 0.8331, 0.1663, 0.6083], ["C", 0.1639, 0.6657, 0.5945], ["C", 0.3325, 0.0013, 0.5951], ["C", 0.1655, 0.1673, 0.5942], ["C", 0.3307, 0.5005, 0.5955], ["C", 0.4965, 0.8327, 0.5949], ["C", 0.4999, 0.3342, 0.5953], ["C", 0.6646, 0.6671, 0.5964], ["C", 0.8312, 0.9981, 0.5959], ["C", 0.666, 0.1653, 0.5947], ["C", 0.8308, 0.4983, 0.5961], ["C", 0.9974, 0.8309, 0.5949], ["C", 0.9984, 0.3333, 0.5946], ["Si", 0.1661, 0.6664, 0.5528], ["Si", 0.3333, 0.0004, 0.553], ["Si", 0.1665, 0.1669, 0.5527], ["Si", 0.3331, 0.5003, 0.5533], ["Si", 0.4996, 0.8331, 0.5532], ["Si", 0.5003, 0.3337, 0.5533], ["Si", 0.6664, 0.6669, 0.554], ["Si", 0.8325, 0.9991, 0.5536], ["Si", 0.6665, 0.1664, 0.5531], ["Si", 0.8326, 0.4998, 0.5538], ["Si", 0.9989, 0.8324, 0.5532], ["Si", 0.9996, 0.3333, 0.5528], ["C", 0.1667, 0.5, 0.5391], ["C", 0.3333, 0.8333, 0.5391], ["C", 0.1667, 1.0, 0.5391], ["C", 0.3333, 0.3333, 0.5391], ["C", 0.5, 0.6667, 0.5391], ["C", 0.5, 0.1667, 0.5391], ["C", 0.6667, 0.5, 0.5391], ["C", 0.8333, 0.8333, 0.5391], ["C", 0.6667, 1.0, 0.5391], ["C", 0.8333, 0.3333, 0.5391], ["C", 0.0, 0.6667, 0.5391], ["C", 0.0, 0.1667, 0.5391], ["Si", 0.1667, 0.5, 0.497], ["Si", 0.3333, 0.8333, 0.497], ["Si", 0.1667, 1.0, 0.497], ["Si", 0.3333, 0.3333, 0.497], ["Si", 0.5, 0.6667, 0.497], ["Si", 0.5, 0.1667, 0.497], ["Si", 0.6667, 0.5, 0.497], ["Si", 0.8333, 0.8333, 0.497], ["Si", 0.6667, 1.0, 0.497], ["Si", 0.8333, 0.3333, 0.497], ["Si", 0.0, 0.6667, 0.497], ["Si", 0.0, 0.1667, 0.497], ["C", 0.1667, 0.6667, 0.483], ["C", 0.3333, 0.0, 0.483], ["C", 0.1667, 0.1667, 0.483], ["C", 0.3333, 0.5, 0.483], ["C", 0.5, 0.8333, 0.483], ["C", 0.5, 0.3333, 0.483], ["C", 0.6667, 0.6667, 0.483], ["C", 0.8333, 0.0, 0.483], ["C", 0.6667, 0.1667, 0.483], ["C", 0.8333, 0.5, 0.483], ["C", 0.0, 0.8333, 0.483], ["C", 0.0, 0.3333, 0.483], ["Si", 0.1667, 0.6667, 0.4411], ["Si", 0.3333, 0.0, 0.4411], ["Si", 0.1667, 0.1667, 0.4411], ["Si", 0.3333, 0.5, 0.4411], ["Si", 0.5, 0.8333, 0.4411], ["Si", 0.5, 0.3333, 0.4411], ["Si", 0.6667, 0.6667, 0.4411], ["Si", 0.8333, 0.0, 0.4411], ["Si", 0.6667, 0.1667, 0.4411], ["Si", 0.8333, 0.5, 0.4411], ["Si", 0.0, 0.8333, 0.4411], ["Si", 0.0, 0.3333, 0.4411], ["C", 1.0, 0.5, 0.4272], ["C", 0.1667, 0.8333, 0.4272], ["C", 0.0, 0.0, 0.4272], ["C", 0.1667, 0.3333, 0.4272], ["C", 0.3333, 0.6667, 0.4272], ["C", 0.3333, 0.1667, 0.4272], ["C", 0.5, 0.5, 0.4272], ["C", 0.6667, 0.8333, 0.4272], ["C", 0.5, 1.0, 0.4272], ["C", 0.6667, 0.3333, 0.4272], ["C", 0.8333, 0.6667, 0.4272], ["C", 0.8333, 0.1667, 0.4272], ["Si", 1.0, 0.5, 0.3851], ["Si", 0.1667, 0.8333, 0.3851], ["Si", 0.0, 0.0, 0.3851], ["Si", 0.1667, 0.3333, 0.3851], ["Si", 0.3333, 0.6667, 0.3851], ["Si", 0.3333, 0.1667, 0.3851], ["Si", 0.5, 0.5, 0.3851], ["Si", 0.6667, 0.8333, 0.3851], ["Si", 0.5, 1.0, 0.3851], ["Si", 0.6667, 0.3333, 0.3851], ["Si", 0.8333, 0.6667, 0.3851], ["Si", 0.8333, 0.1667, 0.3851], ["C", 0.1667, 0.6667, 0.3711], ["C", 0.3333, 0.0, 0.3711], ["C", 0.1667, 0.1667, 0.3711], ["C", 0.3333, 0.5, 0.3711], ["C", 0.5, 0.8333, 0.3711], ["C", 0.5, 0.3333, 0.3711], ["C", 0.6667, 0.6667, 0.3711], ["C", 0.8333, 0.0, 0.3711], ["C", 0.6667, 0.1667, 0.3711], ["C", 0.8333, 0.5, 0.3711], ["C", 0.0, 0.8333, 0.3711], ["C", 0.0, 0.3333, 0.3711], ["H", 0.1667, 0.6667, 0.3473], ["H", 0.3333, 0.0, 0.3473], ["H", 0.1667, 0.1667, 0.3473], ["H", 0.3333, 0.5, 0.3473], ["H", 0.5, 0.8333, 0.3473], ["H", 0.5, 0.3333, 0.3473], ["H", 0.6667, 0.6667, 0.3473], ["H", 0.8333, 0.0, 0.3473], ["H", 0.6667, 0.1667, 0.3473], ["H", 0.8333, 0.5, 0.3473], ["H", 0.0, 0.8333, 0.3473], ["H", 0.0, 0.3333, 0.3473], ["Si", 0.0018, 0.5058, 0.0008], ["Si", 0.1691, 0.8369, 0.9999], ["Si", 0.0011, 0.003, 0.9994], ["Si", 0.1655, 0.3347, 0.9991], ["Si", 0.3365, 0.6722, 0.0005], ["Si", 0.33, 0.1694, 0.9982], ["Si", 0.5028, 0.505, 0.9991], ["Si", 0.6697, 0.8407, 0.0011], ["Si", 0.4989, 0.0058, 0.9998], ["Si", 0.6675, 0.3401, 0.9989], ["Si", 0.8341, 0.6712, 0.0007], ["Si", 0.832, 0.1717, 0.9993], ["C", 0.1692, 0.6709, 0.0141], ["C", 0.332, 0.0037, 0.0136], ["C", 0.1654, 0.1686, 0.014], ["C", 0.3346, 0.5034, 0.0129], ["C", 0.5016, 0.8389, 0.0144], ["C", 0.4995, 0.3364, 0.0127], ["C", 0.6679, 0.6713, 0.0143], ["C", 0.8363, 0.0065, 0.0136], ["C", 0.6662, 0.172, 0.0134], ["C", 0.8337, 0.5042, 0.0143], ["C", 0.0018, 0.8365, 0.0135], ["C", 0.9995, 0.3371, 0.0135], ["Si", 0.1672, 0.6674, 0.056], ["Si", 0.3329, 0.0008, 0.0556], ["Si", 0.1664, 0.1668, 0.0556], ["Si", 0.3337, 0.5004, 0.0554], ["Si", 0.5002, 0.8343, 0.056], ["Si", 0.4998, 0.3336, 0.0552], ["Si", 0.6667, 0.6671, 0.056], ["Si", 0.8342, 0.0016, 0.0558], ["Si", 0.6665, 0.1678, 0.0555], ["Si", 0.833, 0.5004, 0.056], ["Si", 0.0006, 0.8341, 0.0558], ["Si", 0.9997, 0.3336, 0.0556], ["C", 0.1667, 0.5, 0.0698], ["C", 0.3333, 0.8333, 0.0698], ["C", 0.1667, 1.0, 0.0698], ["C", 0.3333, 0.3333, 0.0698], ["C", 0.5, 0.6667, 0.0698], ["C", 0.5, 0.1667, 0.0698], ["C", 0.6667, 0.5, 0.0698], ["C", 0.8333, 0.8333, 0.0698], ["C", 0.6667, 1.0, 0.0698], ["C", 0.8333, 0.3333, 0.0698], ["C", 0.0, 0.6667, 0.0698], ["C", 0.0, 0.1667, 0.0698], ["Si", 0.1667, 0.5, 0.1119], ["Si", 0.3333, 0.8333, 0.1119], ["Si", 0.1667, 1.0, 0.1119], ["Si", 0.3333, 0.3333, 0.1119], ["Si", 0.5, 0.6667, 0.1119], ["Si", 0.5, 0.1667, 0.1119], ["Si", 0.6667, 0.5, 0.1119], ["Si", 0.8333, 0.8333, 0.1119], ["Si", 0.6667, 1.0, 0.1119], ["Si", 0.8333, 0.3333, 0.1119], ["Si", 0.0, 0.6667, 0.1119], ["Si", 0.0, 0.1667, 0.1119], ["C", 0.1667, 0.6667, 0.1259], ["C", 0.3333, 0.0, 0.1259], ["C", 0.1667, 0.1667, 0.1259], ["C", 0.3333, 0.5, 0.1259], ["C", 0.5, 0.8333, 0.1259], ["C", 0.5, 0.3333, 0.1259], ["C", 0.6667, 0.6667, 0.1259], ["C", 0.8333, 0.0, 0.1259], ["C", 0.6667, 0.1667, 0.1259], ["C", 0.8333, 0.5, 0.1259], ["C", 0.0, 0.8333, 0.1259], ["C", 0.0, 0.3333, 0.1259], ["Si", 0.1667, 0.6667, 0.1678], ["Si", 0.3333, 0.0, 0.1678], ["Si", 0.1667, 0.1667, 0.1678], ["Si", 0.3333, 0.5, 0.1678], ["Si", 0.5, 0.8333, 0.1678], ["Si", 0.5, 0.3333, 0.1678], ["Si", 0.6667, 0.6667, 0.1678], ["Si", 0.8333, 0.0, 0.1678], ["Si", 0.6667, 0.1667, 0.1678], ["Si", 0.8333, 0.5, 0.1678], ["Si", 0.0, 0.8333, 0.1678], ["Si", 0.0, 0.3333, 0.1678], ["C", 1.0, 0.5, 0.1817], ["C", 0.1667, 0.8333, 0.1817], ["C", 0.0, 0.0, 0.1817], ["C", 0.1667, 0.3333, 0.1817], ["C", 0.3333, 0.6667, 0.1817], ["C", 0.3333, 0.1667, 0.1817], ["C", 0.5, 0.5, 0.1817], ["C", 0.6667, 0.8333, 0.1817], ["C", 0.5, 1.0, 0.1817], ["C", 0.6667, 0.3333, 0.1817], ["C", 0.8333, 0.6667, 0.1817], ["C", 0.8333, 0.1667, 0.1817], ["Si", 1.0, 0.5, 0.2238], ["Si", 0.1667, 0.8333, 0.2238], ["Si", 0.0, 0.0, 0.2238], ["Si", 0.1667, 0.3333, 0.2238], ["Si", 0.3333, 0.6667, 0.2238], ["Si", 0.3333, 0.1667, 0.2238], ["Si", 0.5, 0.5, 0.2238], ["Si", 0.6667, 0.8333, 0.2238], ["Si", 0.5, 1.0, 0.2238], ["Si", 0.6667, 0.3333, 0.2238], ["Si", 0.8333, 0.6667, 0.2238], ["Si", 0.8333, 0.1667, 0.2238], ["C", 0.1667, 0.6667, 0.2378], ["C", 0.3333, 0.0, 0.2378], ["C", 0.1667, 0.1667, 0.2378], ["C", 0.3333, 0.5, 0.2378], ["C", 0.5, 0.8333, 0.2378], ["C", 0.5, 0.3333, 0.2378], ["C", 0.6667, 0.6667, 0.2378], ["C", 0.8333, 0.0, 0.2378], ["C", 0.6667, 0.1667, 0.2378], ["C", 0.8333, 0.5, 0.2378], ["C", 0.0, 0.8333, 0.2378], ["C", 0.0, 0.3333, 0.2378], ["H", 0.1667, 0.6667, 0.2616], ["H", 0.3333, 0.0, 0.2616], ["H", 0.1667, 0.1667, 0.2616], ["H", 0.3333, 0.5, 0.2616], ["H", 0.5, 0.8333, 0.2616], ["H", 0.5, 0.3333, 0.2616], ["H", 0.6667, 0.6667, 0.2616], ["H", 0.8333, 0.0, 0.2616], ["H", 0.6667, 0.1667, 0.2616], ["H", 0.8333, 0.5, 0.2616], ["H", 0.0, 0.8333, 0.2616], ["H", 0.0, 0.3333, 0.2616], ["Ga", 0.8486, 0.684, 0.6865], ["O", 0.7743, 0.9056, 0.7458], ["Ga", 0.1659, 0.1781, 0.9432], ["O", 0.0972, 0.0042, 0.8564], ["O", 0.1608, 0.1454, 0.7486], ["O", 0.5082, 0.0037, 0.6455], ["Ga", 0.011, 0.5415, 0.7671], ["Ga", 0.3315, 0.9208, 0.7809], ["O", 0.5064, 0.7222, 0.7005], ["O", 0.4899, 0.0072, 0.9638], ["O", 0.8208, 0.1794, 0.9627], ["O", 0.3019, 0.3119, 0.7027], ["O", 0.6361, 0.8891, 0.8112], ["O", 0.8057, 0.4174, 0.8617], ["O", 0.3313, 0.7881, 0.8095], ["Ga", 0.1158, 0.0661, 0.7872], ["O", 0.6934, 0.1134, 0.7502], ["O", 0.3294, 0.996, 0.743], ["Ga", 0.3273, 0.3402, 0.6633], ["O", 0.404, 0.553, 0.8049], ["O", 0.9499, 0.7841, 0.9106], ["Ga", 0.6549, 0.934, 0.7708], ["O", 0.9205, 0.6328, 0.7872], ["O", 0.3218, 0.6824, 0.6456], ["O", 0.1547, 0.1819, 0.9043], ["O", 0.4405, 0.236, 0.8524], ["O", 0.3077, 0.7966, 0.6975], ["Ga", 0.1534, 0.6536, 0.6718], ["Ga", 0.1501, 0.8288, 0.7231], ["Ga", 0.6983, 0.0382, 0.929], ["O", 0.7423, 0.2165, 0.9111], ["Ga", 0.884, 0.313, 0.8818], ["O", 0.3327, 0.9289, 0.8579], ["O", 0.3196, 0.169, 0.6453], ["Ga", 0.9937, 0.0845, 0.8818], ["Ga", 0.1722, 0.3622, 0.7226], ["O", 0.2097, 0.5986, 0.8604], ["O", 0.8413, 0.1816, 0.645], ["Ga", 0.8632, 0.2474, 0.7289], ["O", 0.0263, 0.407, 0.9099], ["O", 0.005, 0.8543, 0.7435], ["O", 0.0265, 0.6951, 0.6943], ["Ga", 0.6002, 0.6872, 0.8203], ["Ga", 0.8333, 0.5986, 0.8852], ["O", 0.5185, 0.063, 0.7965], ["O", 0.6502, 0.6557, 0.7799], ["O", 0.757, 0.6577, 0.8373], ["O", 0.9904, 0.1824, 0.7096], ["O", 0.6412, 0.8358, 0.6466], ["O", 0.8276, 0.6587, 0.6467], ["O", 0.0009, 0.5154, 0.9643], ["O", 0.6404, 0.0943, 0.8509], ["O", 0.838, 0.678, 0.9637], ["Ga", 0.6166, 0.2618, 0.848], ["O", 0.1571, 0.3267, 0.6454], ["O", 0.9466, 0.2144, 0.8593], ["O", 0.1774, 0.0101, 0.7007], ["O", 0.6767, 0.8497, 0.9648], ["Ga", 0.2684, 0.5968, 0.8205], ["O", 0.8569, 0.5197, 0.9209], ["O", 0.6824, 0.3617, 0.9623], ["Ga", 0.6753, 0.1694, 0.667], ["O", 0.0166, 0.5007, 0.6454], ["Ga", 0.9316, 0.8528, 0.8389], ["Ga", 0.6979, 0.23, 0.7847], ["Ga", 0.0081, 0.0119, 0.72], ["O", 0.8491, 0.012, 0.9147], ["O", 0.3245, 0.5221, 0.7442], ["Ga", 0.5422, 0.5985, 0.8872], ["O", 0.8277, 0.3031, 0.693], ["Ga", 0.6947, 0.8572, 0.707], ["O", 0.3489, 0.6872, 0.9636], ["O", 0.6198, 0.0033, 0.695], ["O", 0.6294, 0.4873, 0.8952], ["O", 0.3822, 0.5611, 0.9119], ["O", 0.4718, 0.8597, 0.752], ["O", 0.3144, 0.1672, 0.9625], ["O", 0.8619, 0.8681, 0.694], ["O", 0.1736, 0.8261, 0.9625], ["O", 0.7267, 0.5777, 0.7168], ["O", 0.6677, 0.7053, 0.9203], ["Ga", 0.1631, 0.9903, 0.6608], ["O", 0.5157, 0.6827, 0.8558], ["Ga", 0.6529, 0.3978, 0.7309], ["Ga", 0.2818, 0.0677, 0.844], ["O", 0.991, 0.6972, 0.855], ["Ga", 0.8569, 0.3562, 0.941], ["Ga", 0.0167, 0.6885, 0.938], ["O", 0.1394, 0.4777, 0.6942], ["Ga", 0.2104, 0.5423, 0.901], ["O", 0.014, 0.0015, 0.6444], ["Ga", 0.1793, 0.7547, 0.869], ["Ga", 0.0328, 0.3022, 0.794], ["Ga", 0.8494, 0.7564, 0.769], ["Ga", 0.8513, 0.859, 0.934], ["O", 0.0803, 0.4918, 0.8035], ["O", 0.0291, 0.3603, 0.753], ["O", 0.6912, 0.3591, 0.8111], ["O", 0.835, 0.1784, 0.8005], ["Ga", 0.4845, 0.9395, 0.8313], ["O", 0.1732, 0.6976, 0.7499], ["O", 0.4813, 0.3557, 0.7539], ["Ga", 0.4599, 0.5074, 0.7682], ["O", 0.1368, 0.2259, 0.8063], ["O", 0.8004, 0.3831, 0.7535], ["Ga", 0.3507, 0.6959, 0.728], ["Ga", 0.5126, 0.7013, 0.9413], ["Ga", 0.9952, 0.3344, 0.669], ["Ga", 0.8378, 0.5441, 0.8231], ["O", 0.6554, 0.3082, 0.6461], ["O", 0.159, 0.3251, 0.9634], ["Ga", 0.4836, 0.8298, 0.6678], ["O", 0.5213, 0.5235, 0.9626], ["O", 0.9341, 0.9048, 0.7985], ["Ga", 0.34, 0.1882, 0.7287], ["O", 0.8347, 0.9395, 0.8563], ["O", 0.2381, 0.0052, 0.8029], ["O", 0.4817, 0.4873, 0.6458], ["O", 0.1951, 0.7232, 0.9117], ["O", 0.518, 0.8711, 0.9201], ["Ga", 0.7935, 0.0652, 0.836], ["Ga", 0.3531, 0.849, 0.9412], ["Ga", 0.6732, 0.5169, 0.9391], ["O", 0.0022, 0.9981, 0.9624], ["O", 0.172, 0.8345, 0.6445], ["O", 0.5275, 0.211, 0.7134], ["Ga", 0.5148, 0.0314, 0.7262]]}, "structure_after_r2scan": {"lattice_angstrom": [[9.228, 5.328, 0.0], [-9.228, 5.328, 0.0], [0.0, 0.0, 45.005]], "sites_fractional": [["Si", 0.0, 0.4982, 0.6084], ["Si", 0.1655, 0.8297, 0.6081], ["Si", 0.0009, 0.9979, 0.6088], ["Si", 0.1634, 0.3298, 0.6079], ["Si", 0.3314, 0.6661, 0.6085], ["Si", 0.3328, 0.1658, 0.6078], ["Si", 0.4981, 0.4974, 0.6099], ["Si", 0.6657, 0.8315, 0.6103], ["Si", 0.5012, 0.9993, 0.6089], ["Si", 0.6653, 0.3282, 0.6105], ["Si", 0.8325, 0.6629, 0.611], ["Si", 0.8328, 0.1648, 0.6085], ["C", 0.1654, 0.6645, 0.5946], ["C", 0.3334, 0.9987, 0.5954], ["C", 0.1667, 0.1658, 0.5941], ["C", 0.3315, 0.4989, 0.5955], ["C", 0.499, 0.8316, 0.5952], ["C", 0.5005, 0.332, 0.5955], ["C", 0.666, 0.6646, 0.5965], ["C", 0.8333, 0.9979, 0.5958], ["C", 0.6662, 0.164, 0.5948], ["C", 0.8321, 0.4966, 0.5961], ["C", 0.9987, 0.8298, 0.5951], ["C", 0.9988, 0.3314, 0.5947], ["Si", 0.1662, 0.6663, 0.5527], ["Si", 0.3335, 1.0, 0.553], ["Si", 0.1667, 0.1666, 0.5527], ["Si", 0.3332, 0.5, 0.5532], ["Si", 0.5, 0.833, 0.5532], ["Si", 0.5004, 0.3333, 0.5534], ["Si", 0.6666, 0.6662, 0.5539], ["Si", 0.8331, 0.9993, 0.5534], ["Si", 0.6665, 0.1662, 0.5531], ["Si", 0.8328, 0.4993, 0.5537], ["Si", 0.9993, 0.8323, 0.5533], ["Si", 0.9996, 0.3329, 0.5528], ["C", 0.1667, 0.5, 0.5391], ["C", 0.3333, 0.8333, 0.5391], ["C", 0.1667, 1.0, 0.5391], ["C", 0.3333, 0.3333, 0.5391], ["C", 0.5, 0.6667, 0.5391], ["C", 0.5, 0.1667, 0.5391], ["C", 0.6667, 0.5, 0.5391], ["C", 0.8333, 0.8333, 0.5391], ["C", 0.6667, 1.0, 0.5391], ["C", 0.8333, 0.3333, 0.5391], ["C", 0.0, 0.6667, 0.5391], ["C", 0.0, 0.1667, 0.5391], ["Si", 0.1667, 0.5, 0.497], ["Si", 0.3333, 0.8333, 0.497], ["Si", 0.1667, 1.0, 0.497], ["Si", 0.3333, 0.3333, 0.497], ["Si", 0.5, 0.6667, 0.497], ["Si", 0.5, 0.1667, 0.497], ["Si", 0.6667, 0.5, 0.497], ["Si", 0.8333, 0.8333, 0.497], ["Si", 0.6667, 1.0, 0.497], ["Si", 0.8333, 0.3333, 0.497], ["Si", 0.0, 0.6667, 0.497], ["Si", 0.0, 0.1667, 0.497], ["C", 0.1667, 0.6667, 0.483], ["C", 0.3333, 0.0, 0.483], ["C", 0.1667, 0.1667, 0.483], ["C", 0.3333, 0.5, 0.483], ["C", 0.5, 0.8333, 0.483], ["C", 0.5, 0.3333, 0.483], ["C", 0.6667, 0.6667, 0.483], ["C", 0.8333, 0.0, 0.483], ["C", 0.6667, 0.1667, 0.483], ["C", 0.8333, 0.5, 0.483], ["C", 0.0, 0.8333, 0.483], ["C", 0.0, 0.3333, 0.483], ["Si", 0.1667, 0.6667, 0.4411], ["Si", 0.3333, 0.0, 0.4411], ["Si", 0.1667, 0.1667, 0.4411], ["Si", 0.3333, 0.5, 0.4411], ["Si", 0.5, 0.8333, 0.4411], ["Si", 0.5, 0.3333, 0.4411], ["Si", 0.6667, 0.6667, 0.4411], ["Si", 0.8333, 0.0, 0.4411], ["Si", 0.6667, 0.1667, 0.4411], ["Si", 0.8333, 0.5, 0.4411], ["Si", 0.0, 0.8333, 0.4411], ["Si", 0.0, 0.3333, 0.4411], ["C", 1.0, 0.5, 0.4272], ["C", 0.1667, 0.8333, 0.4272], ["C", 0.0, 0.0, 0.4272], ["C", 0.1667, 0.3333, 0.4272], ["C", 0.3333, 0.6667, 0.4272], ["C", 0.3333, 0.1667, 0.4272], ["C", 0.5, 0.5, 0.4272], ["C", 0.6667, 0.8333, 0.4272], ["C", 0.5, 1.0, 0.4272], ["C", 0.6667, 0.3333, 0.4272], ["C", 0.8333, 0.6667, 0.4272], ["C", 0.8333, 0.1667, 0.4272], ["Si", 1.0, 0.5, 0.3851], ["Si", 0.1667, 0.8333, 0.3851], ["Si", 0.0, 0.0, 0.3851], ["Si", 0.1667, 0.3333, 0.3851], ["Si", 0.3333, 0.6667, 0.3851], ["Si", 0.3333, 0.1667, 0.3851], ["Si", 0.5, 0.5, 0.3851], ["Si", 0.6667, 0.8333, 0.3851], ["Si", 0.5, 1.0, 0.3851], ["Si", 0.6667, 0.3333, 0.3851], ["Si", 0.8333, 0.6667, 0.3851], ["Si", 0.8333, 0.1667, 0.3851], ["C", 0.1667, 0.6667, 0.3711], ["C", 0.3333, 0.0, 0.3711], ["C", 0.1667, 0.1667, 0.3711], ["C", 0.3333, 0.5, 0.3711], ["C", 0.5, 0.8333, 0.3711], ["C", 0.5, 0.3333, 0.3711], ["C", 0.6667, 0.6667, 0.3711], ["C", 0.8333, 0.0, 0.3711], ["C", 0.6667, 0.1667, 0.3711], ["C", 0.8333, 0.5, 0.3711], ["C", 0.0, 0.8333, 0.3711], ["C", 0.0, 0.3333, 0.3711], ["H", 0.1667, 0.6667, 0.3473], ["H", 0.3333, 0.0, 0.3473], ["H", 0.1667, 0.1667, 0.3473], ["H", 0.3333, 0.5, 0.3473], ["H", 0.5, 0.8333, 0.3473], ["H", 0.5, 0.3333, 0.3473], ["H", 0.6667, 0.6667, 0.3473], ["H", 0.8333, 0.0, 0.3473], ["H", 0.6667, 0.1667, 0.3473], ["H", 0.8333, 0.5, 0.3473], ["H", 0.0, 0.8333, 0.3473], ["H", 0.0, 0.3333, 0.3473], ["Si", 0.0012, 0.503, 0.0008], ["Si", 0.1691, 0.8345, 1.0], ["Si", 0.0004, 0.0001, 0.9997], ["Si", 0.165, 0.332, 0.9989], ["Si", 0.3358, 0.6684, 0.0008], ["Si", 0.33, 0.167, 0.9984], ["Si", 0.5025, 0.5019, 0.9995], ["Si", 0.6692, 0.8374, 0.0011], ["Si", 0.4989, 0.0029, 0.9998], ["Si", 0.667, 0.3369, 0.9992], ["Si", 0.8335, 0.6686, 0.0009], ["Si", 0.8315, 0.1684, 0.9995], ["C", 0.1688, 0.6683, 0.014], ["C", 0.3324, 0.0017, 0.0135], ["C", 0.1651, 0.1665, 0.014], ["C", 0.3341, 0.5003, 0.0129], ["C", 0.5014, 0.8362, 0.0142], ["C", 0.4994, 0.3339, 0.0127], ["C", 0.6674, 0.6688, 0.0143], ["C", 0.8354, 0.0035, 0.0136], ["C", 0.6659, 0.1693, 0.0134], ["C", 0.8334, 0.502, 0.0142], ["C", 0.0015, 0.834, 0.0135], ["C", 0.9994, 0.3347, 0.0133], ["Si", 0.1671, 0.667, 0.056], ["Si", 0.3329, 0.0003, 0.0556], ["Si", 0.1662, 0.1664, 0.0556], ["Si", 0.3335, 0.4997, 0.0555], ["Si", 0.5002, 0.8339, 0.056], ["Si", 0.4997, 0.3331, 0.0553], ["Si", 0.6666, 0.6667, 0.0561], ["Si", 0.834, 0.0011, 0.0558], ["Si", 0.6663, 0.1673, 0.0556], ["Si", 0.8329, 0.5, 0.056], ["Si", 0.0006, 0.8336, 0.0558], ["Si", 0.9997, 0.3331, 0.0556], ["C", 0.1667, 0.5, 0.0698], ["C", 0.3333, 0.8333, 0.0698], ["C", 0.1667, 1.0, 0.0698], ["C", 0.3333, 0.3333, 0.0698], ["C", 0.5, 0.6667, 0.0698], ["C", 0.5, 0.1667, 0.0698], ["C", 0.6667, 0.5, 0.0698], ["C", 0.8333, 0.8333, 0.0698], ["C", 0.6667, 1.0, 0.0698], ["C", 0.8333, 0.3333, 0.0698], ["C", 0.0, 0.6667, 0.0698], ["C", 0.0, 0.1667, 0.0698], ["Si", 0.1667, 0.5, 0.1119], ["Si", 0.3333, 0.8333, 0.1119], ["Si", 0.1667, 1.0, 0.1119], ["Si", 0.3333, 0.3333, 0.1119], ["Si", 0.5, 0.6667, 0.1119], ["Si", 0.5, 0.1667, 0.1119], ["Si", 0.6667, 0.5, 0.1119], ["Si", 0.8333, 0.8333, 0.1119], ["Si", 0.6667, 1.0, 0.1119], ["Si", 0.8333, 0.3333, 0.1119], ["Si", 0.0, 0.6667, 0.1119], ["Si", 0.0, 0.1667, 0.1119], ["C", 0.1667, 0.6667, 0.1259], ["C", 0.3333, 0.0, 0.1259], ["C", 0.1667, 0.1667, 0.1259], ["C", 0.3333, 0.5, 0.1259], ["C", 0.5, 0.8333, 0.1259], ["C", 0.5, 0.3333, 0.1259], ["C", 0.6667, 0.6667, 0.1259], ["C", 0.8333, 0.0, 0.1259], ["C", 0.6667, 0.1667, 0.1259], ["C", 0.8333, 0.5, 0.1259], ["C", 0.0, 0.8333, 0.1259], ["C", 0.0, 0.3333, 0.1259], ["Si", 0.1667, 0.6667, 0.1678], ["Si", 0.3333, 0.0, 0.1678], ["Si", 0.1667, 0.1667, 0.1678], ["Si", 0.3333, 0.5, 0.1678], ["Si", 0.5, 0.8333, 0.1678], ["Si", 0.5, 0.3333, 0.1678], ["Si", 0.6667, 0.6667, 0.1678], ["Si", 0.8333, 0.0, 0.1678], ["Si", 0.6667, 0.1667, 0.1678], ["Si", 0.8333, 0.5, 0.1678], ["Si", 0.0, 0.8333, 0.1678], ["Si", 0.0, 0.3333, 0.1678], ["C", 1.0, 0.5, 0.1817], ["C", 0.1667, 0.8333, 0.1817], ["C", 0.0, 0.0, 0.1817], ["C", 0.1667, 0.3333, 0.1817], ["C", 0.3333, 0.6667, 0.1817], ["C", 0.3333, 0.1667, 0.1817], ["C", 0.5, 0.5, 0.1817], ["C", 0.6667, 0.8333, 0.1817], ["C", 0.5, 1.0, 0.1817], ["C", 0.6667, 0.3333, 0.1817], ["C", 0.8333, 0.6667, 0.1817], ["C", 0.8333, 0.1667, 0.1817], ["Si", 1.0, 0.5, 0.2238], ["Si", 0.1667, 0.8333, 0.2238], ["Si", 0.0, 0.0, 0.2238], ["Si", 0.1667, 0.3333, 0.2238], ["Si", 0.3333, 0.6667, 0.2238], ["Si", 0.3333, 0.1667, 0.2238], ["Si", 0.5, 0.5, 0.2238], ["Si", 0.6667, 0.8333, 0.2238], ["Si", 0.5, 1.0, 0.2238], ["Si", 0.6667, 0.3333, 0.2238], ["Si", 0.8333, 0.6667, 0.2238], ["Si", 0.8333, 0.1667, 0.2238], ["C", 0.1667, 0.6667, 0.2378], ["C", 0.3333, 0.0, 0.2378], ["C", 0.1667, 0.1667, 0.2378], ["C", 0.3333, 0.5, 0.2378], ["C", 0.5, 0.8333, 0.2378], ["C", 0.5, 0.3333, 0.2378], ["C", 0.6667, 0.6667, 0.2378], ["C", 0.8333, 0.0, 0.2378], ["C", 0.6667, 0.1667, 0.2378], ["C", 0.8333, 0.5, 0.2378], ["C", 0.0, 0.8333, 0.2378], ["C", 0.0, 0.3333, 0.2378], ["H", 0.1667, 0.6667, 0.2616], ["H", 0.3333, 0.0, 0.2616], ["H", 0.1667, 0.1667, 0.2616], ["H", 0.3333, 0.5, 0.2616], ["H", 0.5, 0.8333, 0.2616], ["H", 0.5, 0.3333, 0.2616], ["H", 0.6667, 0.6667, 0.2616], ["H", 0.8333, 0.0, 0.2616], ["H", 0.6667, 0.1667, 0.2616], ["H", 0.8333, 0.5, 0.2616], ["H", 0.0, 0.8333, 0.2616], ["H", 0.0, 0.3333, 0.2616], ["Ga", 0.8567, 0.6655, 0.6861], ["O", 0.7883, 0.8933, 0.742], ["Ga", 0.1639, 0.17, 0.944], ["O", 0.0997, 0.9833, 0.8572], ["O", 0.1601, 0.1106, 0.7499], ["O", 0.5107, 1.0, 0.6461], ["Ga", 0.0676, 0.5435, 0.7751], ["Ga", 0.336, 0.8848, 0.7801], ["O", 0.5204, 0.7078, 0.697], ["O", 0.492, 0.0007, 0.9636], ["O", 0.8197, 0.1725, 0.9627], ["O", 0.2942, 0.2868, 0.7016], ["O", 0.6624, 0.8659, 0.8086], ["O", 0.8059, 0.3941, 0.8623], ["O", 0.3512, 0.7599, 0.8117], ["Ga", 0.1213, 0.0328, 0.7879], ["O", 0.6991, 0.0882, 0.7506], ["O", 0.3493, 0.9873, 0.743], ["Ga", 0.3255, 0.3315, 0.6625], ["O", 0.4233, 0.5234, 0.8026], ["O", 0.9479, 0.7747, 0.9111], ["Ga", 0.6698, 0.9122, 0.7688], ["O", 0.933, 0.5915, 0.7904], ["O", 0.3269, 0.6812, 0.6457], ["O", 0.1503, 0.1669, 0.9049], ["O", 0.4416, 0.2069, 0.8545], ["O", 0.3104, 0.7758, 0.7], ["Ga", 0.1612, 0.6471, 0.6712], ["Ga", 0.1628, 0.8142, 0.7232], ["Ga", 0.6952, 0.0258, 0.9301], ["O", 0.7383, 0.2019, 0.911], ["Ga", 0.8849, 0.2892, 0.8825], ["O", 0.3303, 0.9039, 0.859], ["O", 0.319, 0.1619, 0.6454], ["Ga", 0.9914, 0.0611, 0.8824], ["Ga", 0.1734, 0.3471, 0.7211], ["O", 0.213, 0.5772, 0.8637], ["O", 0.8375, 0.1797, 0.6453], ["Ga", 0.8664, 0.246, 0.7314], ["O", 0.0198, 0.3893, 0.9114], ["O", 0.0079, 0.8222, 0.7438], ["O", 0.0337, 0.6764, 0.6954], ["Ga", 0.6131, 0.6644, 0.8171], ["Ga", 0.8332, 0.5886, 0.886], ["O", 0.5194, 0.0323, 0.7968], ["O", 0.6669, 0.6248, 0.7769], ["O", 0.7571, 0.6325, 0.8367], ["O", 0.9916, 0.1704, 0.7163], ["O", 0.6532, 0.8345, 0.6463], ["O", 0.8338, 0.6553, 0.6465], ["O", 0.999, 0.5102, 0.9642], ["O", 0.6425, 0.0661, 0.8514], ["O", 0.836, 0.6736, 0.9635], ["Ga", 0.618, 0.2352, 0.8497], ["O", 0.1562, 0.3219, 0.6452], ["O", 0.9452, 0.1897, 0.86], ["O", 0.1841, 0.9905, 0.7014], ["O", 0.6767, 0.8423, 0.9645], ["Ga", 0.3101, 0.5789, 0.8271], ["O", 0.8538, 0.5099, 0.9212], ["O", 0.6805, 0.3549, 0.9623], ["Ga", 0.6676, 0.1702, 0.669], ["O", 0.0202, 0.4986, 0.6453], ["Ga", 0.9367, 0.8296, 0.8397], ["Ga", 0.6916, 0.205, 0.7846], ["Ga", 0.9944, 0.9843, 0.7247], ["O", 0.8438, 0.9975, 0.9147], ["O", 0.3328, 0.5031, 0.7425], ["Ga", 0.5388, 0.5873, 0.8868], ["O", 0.8334, 0.2938, 0.694], ["Ga", 0.7093, 0.8511, 0.7021], ["O", 0.348, 0.6794, 0.9637], ["O", 0.629, 0.9855, 0.6942], ["O", 0.6294, 0.4783, 0.8945], ["O", 0.3821, 0.5485, 0.9121], ["O", 0.4847, 0.8346, 0.7512], ["O", 0.3151, 0.1639, 0.9626], ["O", 0.8779, 0.8542, 0.6933], ["O", 0.1738, 0.8223, 0.9625], ["O", 0.7256, 0.5488, 0.7136], ["O", 0.6644, 0.6959, 0.9192], ["Ga", 0.1607, 0.9843, 0.6614], ["O", 0.5012, 0.648, 0.8519], ["Ga", 0.65, 0.367, 0.7264], ["Ga", 0.2821, 0.0429, 0.8445], ["O", 0.9904, 0.6767, 0.8569], ["Ga", 0.8533, 0.3463, 0.9411], ["Ga", 0.0152, 0.6798, 0.9389], ["O", 0.1417, 0.4631, 0.6939], ["Ga", 0.2054, 0.5246, 0.9042], ["O", 0.0167, 0.0019, 0.6446], ["Ga", 0.1785, 0.7303, 0.8704], ["Ga", 0.0405, 0.2816, 0.7958], ["Ga", 0.8667, 0.7123, 0.7705], ["Ga", 0.8483, 0.848, 0.9352], ["O", 0.123, 0.4737, 0.8081], ["O", 0.0328, 0.3646, 0.7565], ["O", 0.6816, 0.3283, 0.8125], ["O", 0.8405, 0.169, 0.8019], ["Ga", 0.4809, 0.9209, 0.8326], ["O", 0.1964, 0.7118, 0.7567], ["O", 0.4779, 0.3242, 0.7492], ["Ga", 0.4714, 0.4807, 0.7654], ["O", 0.1248, 0.1836, 0.8074], ["O", 0.7704, 0.3433, 0.7529], ["Ga", 0.3794, 0.6795, 0.7251], ["Ga", 0.5111, 0.6904, 0.9416], ["Ga", 0.9923, 0.3316, 0.6676], ["Ga", 0.8302, 0.5086, 0.8249], ["O", 0.6584, 0.3097, 0.6463], ["O", 0.1593, 0.3207, 0.9632], ["Ga", 0.4952, 0.8266, 0.6658], ["O", 0.5217, 0.5189, 0.9626], ["O", 0.9432, 0.8653, 0.7988], ["Ga", 0.3309, 0.1561, 0.7264], ["O", 0.8364, 0.9142, 0.8566], ["O", 0.2443, 0.9738, 0.8037], ["O", 0.4796, 0.4827, 0.646], ["O", 0.1907, 0.7059, 0.9131], ["O", 0.5146, 0.8589, 0.9203], ["Ga", 0.7964, 0.0404, 0.8351], ["Ga", 0.3524, 0.8409, 0.942], ["Ga", 0.6705, 0.5068, 0.9393], ["O", 0.0009, 0.9932, 0.9627], ["O", 0.1719, 0.8293, 0.6451], ["O", 0.5389, 0.183, 0.7065], ["Ga", 0.5256, 0.0122, 0.7258]]}, "definitions": "The barrier for holes is the channel's valence edge less the insulator's, and that for electrons is the insulator's conduction edge less the channel's. By our own rule, the glass's valence edge passes over one filled level for every 20 anions, which in oxides usually puts it 0.2 to 0.7 eV under the highest, and with nitrogen can put it further. Its conduction edge passes over up to as many empty levels that are spread over fewer than ten atoms.", "run_times": ["r²SCAN and HSE06 on the channel's crystal (8 atoms): 8 s on 16 vCPUs (Intel Xeon).", "melt, quench and vibrations of the glass with PET-MAD, 6 runs (125 atoms): 2,142 to 2,286 s each on 4 vCPUs (AMD EPYC).", "r²SCAN relaxation of the glass in the DFT code, 6 runs (125 atoms): 135 to 645 s each on 16 vCPUs (AMD EPYC, Intel Xeon).", "levels of the glass in the DFT code, once with HSE06 and twice with dielectric-dependent PBE0, 6 runs (125 atoms): 434 to 827 s each on 16 vCPUs (AMD EPYC).", "melt and quench of the insulator on the channel with PET-MAD, 10 runs (295 atoms): 834 to 2,271 s each on 16 vCPUs (AMD EPYC, Intel Xeon).", "r²SCAN relaxation of the stack in the DFT code, 10 runs (391 atoms): 189 to 667 s each on 16 vCPUs (AMD EPYC, Intel Xeon)."]}